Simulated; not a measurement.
{"formula": "Yb2In", "space_group": "Pnma", "property": "optical response and colour of a metal", "method": {"name": "r²SCAN", "program": "dft", "known_error": "In our tests on 21 metals, its reflectance near 633 nm missed the measured one by 4 percentage points in the median, but by 19 to 28 in copper, TiN and AuAl₂, and in an earlier test by 38 in VN."}, "notes": ["The spectrum is that of independent particles, without local fields or spin–orbit coupling. The free electrons' damping isn't calculated, but taken as 0.1 eV. The transitions between bands are smeared by 0.1 eV, and their lifetimes, which would smooth peaks and dips, are left out.", "A reflectance is a flat surface's at normal incidence, and the colour is that of its mirror reflection in daylight. They and ε are means over polarisations. The film is free-standing and has that mean ε, and the sunlight is AM1.5G. The sphere is far smaller than the wavelength, and a value for a range is a mean over photon energy.", "Correlation, which makes the electrons of a narrow f band heavier, is left out, so the real plasma energies are probably lower. r²SCAN misplaces the f levels of Yb, so the transitions from or to them are unreliable.", "The lowest plasmon is taken as the first energy at which ε₁ rises through zero with an ε₂ under 2, or under 5 if that zero is sharp. The strongest peak of energy loss can lie far higher. Over 8 eV ε₁ often grazes zero, so the plasmon can be many eV wide, and another zero could have counted. Its energy hasn't been tested against measurement.", "The remaining notes are on the crystal's structure and ground state.", "r²SCAN binds trivalent Yb too weakly, by about 0.6 eV for each Yb atom beyond its usual error, and divalent YbCl₂ by 0.4, in our tests against measurement. It also puts Yb's filled 4f levels too high, which narrows the gap of a compound of divalent Yb or closes it."], "caution": "The crystal's structure or ground state is in some doubt; see the notes after the results.", "structure": {"cell": {"a": 6.913, "b": 5.235, "c": 9.643}, "sites": [["Yb", "4c", 0.0287, 0.25, 0.2121], ["Yb", "4c", 0.1856, 0.25, 0.571], ["In", "4c", 0.2207, 0.25, 0.8971]], "relaxed_in": "r²SCAN", "starting_structure": "a calculated one from the Materials Project"}, "values": {"unscreened_plasma_energy_of_free_electrons_eV": 1.7, "least_unscreened_plasma_energy_over_polarisations_eV": 1.46, "polarisation_of_plasmon_and_onset": "along b", "lowest_plasmon_eV": 11.48, "interband_onset_eV": null, "reflectance_percent": {"450 nm": 57, "550 nm": 57, "633 nm": 58, "650 nm": 57}, "permittivity_at_633_nm": {"ε1": -4.6, "ε2": 19}, "interband_ε2": {"0.5 eV": 60, "0.75 eV": 33, "1 eV": 30, "1.25 eV": 29, "1.5 eV": 23, "2 eV": 18, "3 eV": 7.3, "5 eV": 4.9}, "plasmonic_quality_−ε1/ε2_at_633_nm": 0.24, "colour_CIELAB": {"L*": 80, "a*": 0, "b*": 1, "C*": 1}, "sunlight_absorbed_by_an_opaque_piece_percent": 42, "daylight_through_a_10_nm_film_percent": 28, "width_of_hyperbolic_range_eV": 0.0, "absorption_of_a_small_sphere_in_water_um2_per_um3": {"400 to 700 nm": 23, "700 to 1350 nm": 5.7}, "mean_interband_ε2_from_800_to_2500_nm": 32}, "ground_state": {"method": "r²SCAN", "program": "dft", "energy_above_hull_meV_per_atom": 0, "magnetic_order": "none"}, "notes_on_the_results": {"notes": ["The free electrons' plasma energy is 1.70 eV (1.7 along a, 1.9 along b and 1.5 along c). The plasmon is given for light polarised along b, where the crystal conducts best. With the transitions between bands, the lowest plasmon lies at 11.48 eV, where that polarisation's ε₁ rises through zero and ε₂, with the free electrons' part, is 0.41.", "For light polarised along b, the ε₂ of the transitions between bands is already over 1 at 0.3 eV, the lowest energy that is looked at, so no onset is given. A clear window, in which it stays under 1 just above the plasmon, is looked for only where the plasmon lies under 5 eV.", "At 633 nm, depending on the polarisation, it reflects 60% along a, 53% along b and 61% along c, a contrast of 8 points.", "The absorption of a small sphere of it in water has no strong, clear peak between 0.5 and 5 eV, but rises to 93 μm² per μm³ by 5 eV. The sphere's plasmon needs ε₁ near −3.5 and a small ε₂.", "From 0.72 eV to 1.26 eV, ε₁ is negative for one polarisation and positive for another. But to count as hyperbolic it has to be larger in size than ε₂ in both, and no such range is 0.05 eV wide. Within that stretch it comes nearest at 0.87 eV, where ε is 2.2 + 28i along a, −6.6 + 29i along b and 7.2 + 30i along c.", "The remaining notes are on the crystal's structure and ground state.", "One compound that might be among its lowest competing phases, Yb₂₈In₁₁ (structure by analogy, space group Imm2, with 39 atoms in its primitive cell), went uncalculated, so the energy above the hull may be too low.", "Spin–orbit coupling takes the ground state's density of states at the Fermi level from 1.49 to 3.84 per eV per atom. So large a change may come from a sharp peak, and is then unreliable."]}, "run_times": {"this_property": ["r²SCAN single point with independent-particle optics (12 atoms, 180 k-points, 90-point k-mesh for the optics, 259 bands, k·p interpolation between the k-points): 3.6 min on 4 vCPUs (AMD EPYC)."]}}